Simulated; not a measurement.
{"formula": "La2Au3Sn6", "space_group": "I4mm", "property": "Bader charges", "method": {"name": "r²SCAN, with Bader's analysis of the density", "program": "our DFT code", "known_error": "In our tests on over 100 crystals, our DFT code's and VASP's mean charges of an element differed by 0.01 e in the median, and by about 0.3 e at most, in perchlorates, where our DFT code's match a calculation with all the electrons."}, "notes": ["Sites are numbered by element in the order of the structure's list, and are given only where an element's atoms differ by 0.05 e or more.", "A Bader charge is not an oxidation state: in a salt it's usually smaller, and in an alloy it also counts how the atoms share the space.", "Our own script averages the atoms' charges, and gives any maximum of the density on a bond between two like atoms of a non-metal or metalloid to those atoms.", "Electrons between the atoms, as in an electride, count as an atom's unless the density has a maximum there.", "The values leave out spin–orbit coupling."], "values": {"mean_charges_e": {"La": 1.53, "Au": -1.0, "Sn": -0.01}, "charges_of_unlike_sites_e": {"La1": 1.6, "La2": 1.45, "Au1": -1.23, "Au2": -0.89, "Sn1": 0.28, "Sn2": -0.11, "Sn3": 0.11, "Sn4": -0.22}, "mean_basin_volumes_Å3": {"La": 23.6, "Au": 25.1, "Sn": 27.2}}, "structure": {"cell": {"a": 4.586, "c": 27.178}, "sites": [["La", "2a", 0, 0, 0], ["La", "2a", 0, 0, 0.3076], ["Au", "2a", 0, 0, 0.5513], ["Au", "4b", 0, 0.5, 0.4001], ["Sn", "2a", 0, 0, 0.4547], ["Sn", "2a", 0, 0, 0.8386], ["Sn", "4b", 0, 0.5, 0.1086], ["Sn", "4b", 0, 0.5, 0.2148]], "relaxed_in": "r²SCAN", "starting_structure": "a calculated one, made by putting other elements into a structure from the Materials Project or the Crystallography Open Database and relaxing it with the learned potential PET-OMat"}, "ground_state": {"method": "r²SCAN", "program": "our DFT code", "energy_above_hull_meV_per_atom": 40, "magnetic_order": "none"}, "notes_on_the_results": {"notes": ["The remaining notes are on the crystal's structure and ground state.", "The crystal lies 40 meV per atom above another structure of this formula, one built by analogy with a form of La₂Zn₃Ge₆, in space group Cmcm."]}, "run_times": {"this_property": ["Our DFT code, r²SCAN single point with Bader charges (11 atoms, 324 k-points): 41 s on 4 vCPUs (AMD EPYC)."]}}